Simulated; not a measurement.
{"formula": "Ni6ZnIn", "space_group": "P4/mmm", "property": "relaxed structure and formation energy", "method": {"name": "r²SCAN", "program": "dft", "known_error": "On magnetic metals in our tests, it missed measured formation enthalpies by 0.08 eV per atom and volumes by 2% on average. Its competing phases and elements may have used any of our builds. Put on one zero, their energies agreed within 0.13 meV per atom in nine of ten, but about one magnetic run in fifty ended in another state."}, "notes": ["A learned potential took the relaxation's first steps, and DFT finished it. No distortion of lower symmetry was looked for, except any that an order of spins or orbitals brings, so the crystal may be unstable against one.", "The hull is built from a list of measured and predicted phases of these elements, in the same method. Most of those were relaxed by a learned potential and then loosely by DFT, which in a few left the potential's cell as it was.", "In our tests the cohesive energies of 22 transition metals missed by 0.4 eV per atom on average, and a compound carries its elements' errors in proportion.", "The states at the Fermi level are averaged over about 0.1 eV.", "A label such as Ni1 counts that element's sites, in the structure's order.", "The formation energy is relative to ferromagnetic fcc Ni, hcp Zn and tetragonal In.", "Our list of phases has no other structure of this formula, so none was compared.", "r²SCAN can give a metal moments that are too large, or that the real one lacks, and can choose the wrong order."], "structure": {"cell": {"a": 5.142, "c": 3.588}, "sites": [["Ni", "2e", 0, 0.5, 0.5], ["Ni", "4j", 0.2396, 0.2396, 0], ["Zn", "1b", 0, 0, 0.5], ["In", "1d", 0.5, 0.5, 0.5]], "relaxed_in": "r²SCAN", "before_relaxation": {"source": "a calculated one from the Alexandria database", "space_group": "P4/mmm", "cell": {"a": 5.212, "c": 3.621}, "sites": [["Ni", "2e", 0, 0.5, 0.5], ["Ni", "4j", 0.2402, 0.2402, 0], ["Zn", "1b", 0, 0, 0.5], ["In", "1d", 0.5, 0.5, 0.5]]}}, "values": {"formation_energy_eV_per_atom": -0.06, "energy_above_hull_meV_per_atom": 59, "cohesive_energy_eV_per_atom": 4.03, "band_gap_eV": 0.0, "states_at_fermi_level_per_eV_per_atom": 0.63, "unenhanced_sommerfeld_coefficient_mJ_per_K2_per_mol_of_atoms": 1.49, "density_g_per_cm3": 9.32, "volume_Å3_per_atom": 11.86, "magnetic_order": "ferromagnetic", "kind_of_order_is_decided_in_this_method": true, "net_moment_μB_per_formula_unit": 2.38, "dimensions_of_bonding": 3, "is_polar": false, "nearest_neighbours_Å": {"Ni–Ni": 2.46, "Ni–Zn": 2.5, "Ni–In": 2.57}, "neighbours": {"Ni1": "8 Ni at 2.56 Å, 2 Zn at 2.57 Å and 2 In at 2.57 Å [cuboctahedron]", "Ni2": "8 Ni (2 at 2.46, 4 at 2.56 and 2 at 2.68 Å), 2 Zn at 2.50 Å and 2 In at 2.61 Å [cuboctahedron]", "Zn": "12 Ni (8 at 2.50 and 4 at 2.57 Å) [cuboctahedron]", "In": "12 Ni (4 at 2.57 and 8 at 2.61 Å) [cuboctahedron]"}, "shortest_distances_of_other_pairs_Å": {"Zn–Zn": 3.59, "In–In": 3.59, "Zn–In": 3.64}, "lowest_mixture_of_other_formulas": [{"formula": "Ni", "share_of_atoms": 0.5}, {"formula": "NiIn", "space_group": "P6/mmm", "share_of_atoms": 0.25, "formation_energy_eV_per_atom": -0.222, "structure_is_from": "the Materials Project"}, {"formula": "NiZn", "space_group": "P4/mmm", "share_of_atoms": 0.25, "formation_energy_eV_per_atom": -0.254, "structure_is_from": "the Materials Project"}], "energy_above_that_mixture_meV_per_atom": 59}, "run_times": {"relaxation_and_ground_state": ["The learned potential PET-OMat, first guess at the structure, which DFT may not use (8 atoms): 9 s on 4 vCPUs (AMD EPYC).", "r²SCAN single point, 13 runs: from 5 s (8 atoms, 320 k-points, light settings) to 45 s (16 atoms, 160 k-points, spin-polarised, light settings) on 4 vCPUs (AMD EPYC), summing to 5.5 min.", "r²SCAN single point, 5 runs (16 atoms, 192 k-points, spin-polarised, light settings): 14 to 23 s each on 16 vCPUs (AMD EPYC), summing to 87 s.", "r²SCAN relaxation (8 atoms, 350 k-points, spin-polarised, 5 steps): 11 s on 16 vCPUs (AMD EPYC).", "r²SCAN single point (8 atoms, 320 k-points, spin-polarised, light settings): 7.6 min on 4 vCPUs (AMD EPYC).", "r²SCAN single point (16 atoms, 490 k-points, spin-polarised): 8.0 min on 16 vCPUs (AMD EPYC).", "r²SCAN single point with band energies (8 atoms, 882 k-points, bands at 228 k-points, spin-polarised): 22 s on 16 vCPUs (AMD EPYC).", "Together these used 3.5 vCPU-hours."]}}